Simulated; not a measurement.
{"formula": "VOF2", "space_group": "C2", "property": "band gap and magnetic moments under pressure", "method": {"name": "r²SCAN+U (U = 1 eV on V), from cells of slightly less and more volume with the shape and atoms relaxed, at 0 K", "program": "dft", "known_error": "In our tests of r²SCAN on nine mostly stiff crystals without moments, the gap's dE/d ln V was on average 1.0 eV from the measured one and its dE/dP 7 meV per GPa, though a soft crystal's error per GPa can be many times that, and those tests say nothing of a magnet's slopes."}, "notes": ["The remaining notes are on the crystal's structure and ground state.", "In our tests on five chlorides and bromides, the gap in r²SCAN with a U was up to 1.5 eV too narrow. We have tested no fluoride, whose gap may be several eV too narrow.", "r²SCAN+U can choose the wrong magnetic order, or give one to a crystal that really has none.", "A U can give moments to a compound with one d electron that really has none, as it does the metal SrVO₃, and VO₂, whose ions really pair."], "caution": "Some of these results are doubtful; see the notes after them.", "structure": {"cell": {"a": 22.572, "b": 5.09, "c": 5.312, "beta": 101.2}, "sites": [["V", "4c", 0.081, 0, 0.1266], ["V", "4c", 0.0853, 0.4887, 0.6225], ["V", "4c", 0.2486, 0.4994, 0.7305], ["O", "4c", 0.0697, 0.8231, 0.364], ["O", "4c", 0.0981, 0.2425, 0.8148], ["O", "4c", 0.2367, 0.2592, 0.5209], ["F", "2a", 0, 0.1342, 0], ["F", "2b", 0, 0.4265, 0.5], ["F", "4c", 0.0624, 0.7398, 0.8588], ["F", "4c", 0.1019, 0.3252, 0.3139], ["F", "4c", 0.1662, 0.926, 0.1538], ["F", "4c", 0.1664, 0.6302, 0.6818], ["F", "4c", 0.2342, 0.3114, 0.0264]], "relaxed_in": "r²SCAN+U (U = 1 eV on V)", "starting_structure": "a calculated one from the Materials Project"}, "values": {"gap_slope_with_pressure_meV_per_GPa": -19.1, "gap_slope_with_log_volume_eV": 0.49, "least_direct_gap_slope_with_log_volume_eV": 0.36, "log_moment_slope_with_log_volume": 0.08, "hydrostatic_bulk_modulus_GPa": 25.6}, "ground_state": {"method": "r²SCAN+U", "program": "dft", "energy_above_hull_meV_per_atom": 21, "band_gap_eV": 1.3, "magnetic_order": "ferrimagnetic", "kind_of_order_is_decided_in_this_method": false}, "notes_on_the_results": {"notes": ["With 2% less and more volume (steps of 0.02 in ln V), and the shape and atoms relaxed, in the same magnetic order, the pressure changes by +0.53 and −0.50 GPa, which is a bulk modulus of 25.6 GPa. Each 1% of volume changes a by 0.42%, b by 0.52% and c by 0.15%, and the angles too.", "The r²SCAN+U gap changes by −9 meV when squeezed and by +11 meV when stretched, so dE/d ln V is 0.49 eV and dE/dP is −19.1 meV per GPa.", "The least direct gap changes by −6 meV when squeezed and by +8 meV when stretched, so its dE/d ln V is 0.36 eV and its dE/dP is −13.9 meV per GPa.", "The integral of the spin density's size, which is 0.33 μB per atom, changes by −0.15% when squeezed and by +0.15% when stretched, so d ln m/d ln V is 0.08. The net moment doesn't change.", "A slope of under 1 eV in the volume is within the method's error, so even its sign is unsure.", "The remaining notes are on the crystal's structure and ground state.", "The crystal lies 21 meV per atom above another structure of this formula, one from our own calculations in space group Cc.", "The magnetic order is undecided, since the lowest states are too close to rank with confidence."]}, "run_times": {"this_property": ["r²SCAN+U relaxation in a fixed cell, 7 runs (24 atoms, 128 k-points, spin-polarised): from 97 s (4 steps) to 3.7 min (5 steps) on 16 vCPUs (Intel Xeon), summing to 18 min.", "r²SCAN+U single point with band energies, 3 runs (24 atoms, 128 k-points, bands at 38 k-points, spin-polarised): 44 to 88 s each on 16 vCPUs (Intel Xeon), summing to 3.1 min.", "Together these used 5.6 vCPU-hours."]}}